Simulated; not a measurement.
{"formula": "Cu2ZnGeTe4", "space_group": "I-4", "property": "surface energy and work function", "of": {"face": "(1 1 2)", "terminations": ["4 Te, with Cu2ZnGe at 0.86 Å beneath it as cut", "Cu2ZnGe, with 4 Te at 0.86 Å beneath it as cut"]}, "method": {"name": "r²SCAN+rVV10 on a slab", "program": "dft", "known_error": "In our r²SCAN tests, work functions were 0.2 eV too low on average and up to 0.7 (37 faces of 16 crystals), and five elements' mean surface energies within 21% of measurement; compounds' are untested."}, "notes": ["The surface stress is rough: in our test on one face of a metal, it went from 0.8 to 1.9 N/m with the mesh and the thickness.", "The cut breaks 3.2 Cu–Te (2.54 to 2.57 Å), 1.6 Ge–Te (2.64 Å) and 1.6 Zn–Te (2.62 Å) bonds per nm², for the two new faces together.", "The slab's two sides differ, so its energy and stress are their means, and any pair of numbers is in the order of the terminations.", "The slab is bare and stoichiometric. A learned potential (PET-OMat) chose its cut and starting positions, from which r²SCAN+rVV10 relaxed it, with its middle held. A reconstruction may have been missed, and no other thickness was tried.", "The values leave out spin–orbit coupling.", "The remaining notes are on the crystal's structure and ground state.", "r²SCAN+rVV10 puts Cu's and Ag's filled d levels too high, so such a compound's gap is typically 0.6 to 1.1 eV too narrow, and can close."], "values": {"mean_surface_energy_J_per_m2": 0.52, "work_function_eV": [5.65, 4.45], "mean_tensile_surface_stress_averaged_over_directions_N_per_m": 0.4, "outer_atoms_move_out_from_slab_middle_A": [{"Te": {"least": -0.03, "greatest": 0.13}}, {"Cu": -0.56, "Zn": -0.59, "Ge": 0.53}]}, "structure": {"cell": {"a": 5.992, "c": 11.922}, "sites": [["Cu", "2a", 0, 0, 0], ["Cu", "2c", 0, 0.5, 0.25], ["Zn", "2b", 0, 0, 0.5], ["Ge", "2d", 0, 0.5, 0.75], ["Te", "8g", 0.239, 0.2491, 0.1236]], "relaxed_in": "r²SCAN+rVV10", "starting_structure": "a calculated one from the Materials Project", "slab": {"atoms": 24, "thickness_A": 10.4, "surface_cell": {"a": 7.31, "b": 8.47, "gamma": 90.0}}}, "ground_state": {"method": "r²SCAN+rVV10", "program": "dft", "energy_above_hull_meV_per_atom": 11, "magnetic_order": "none"}, "run_times": {"this_property": ["The learned potential PET-OMat, first guess at the structure, which DFT may not use (8 atoms): 7 s on 4 vCPUs (Intel Xeon).", "The learned potential PET-OMat, screening and relaxations of candidate slabs, 3 runs (at most 112 atoms): from 49 s (1 face) to 3.2 min (14 faces) on 16 vCPUs, summing to 5.4 min.", "r²SCAN+rVV10 relaxation in a fixed cell, 6 runs (cell with vacuum): from 4.7 min (24 atoms, 35 k-points, 4 steps) to 50 min (48 atoms, 20 k-points, 5 steps) on 16 vCPUs (AMD EPYC), summing to 2.6 h.", "r²SCAN+rVV10 single point, 11 runs: from 56 s (8 atoms, 1,064 k-points) to 17 min (48 atoms, 50 k-points, cell with vacuum) on 16 vCPUs, summing to 65 min.", "r²SCAN+rVV10 single point with band energies, 3 runs (cell with vacuum): from 3.4 min (24 atoms, 80 k-points, bands at 29 k-points) to 32 min (48 atoms, 50 k-points, bands at 22 k-points) on 16 vCPUs, summing to 64 min.", "Together these used 78 vCPU-hours.", "These runs were for 6 cuts of its faces together."]}}